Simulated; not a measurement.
{"formula": "YPtAl3", "space_group": "I4mm", "property": "Bader charges", "method": {"name": "r²SCAN, with Bader's analysis of the density", "program": "our DFT code", "known_error": "In our tests on over 100 crystals, our DFT code's and VASP's mean charges of an element differed by 0.01 e in the median, and by about 0.3 e at most, in perchlorates, where our DFT code's match a calculation with all the electrons."}, "notes": ["Sites are numbered by element in the order of the structure's list, and are given only where an element's atoms differ by 0.05 e or more.", "A Bader charge is not an oxidation state: in a salt it's usually smaller, and in an alloy it also counts how the atoms share the space.", "Our own script averages the atoms' charges, and gives any maximum of the density on a bond between two like atoms of a non-metal or metalloid to those atoms.", "Electrons between the atoms, as in an electride, count as an atom's unless the density has a maximum there.", "The values leave out spin–orbit coupling."], "structure": {"cell": {"a": 4.207, "c": 10.759}, "sites": [["Y", "2a", 0, 0, 0], ["Pt", "2a", 0, 0, 0.3664], ["Al", "2a", 0, 0, 0.5896], ["Al", "4b", 0, 0.5, 0.2462]], "relaxed_in": "r²SCAN", "starting_structure": "a calculated one from the Alexandria database"}, "values": {"mean_charges_e": {"Y": 1.7, "Pt": -3.76, "Al": 0.69}, "charges_of_unlike_sites_e": {"Al1": -0.29, "Al2": 1.17}, "mean_basin_volumes_Å3": {"Y": 16.4, "Pt": 36.8, "Al": 14.0}}, "ground_state": {"method": "r²SCAN", "program": "our DFT code", "energy_above_hull_meV_per_atom": 55, "magnetic_order": "none"}, "run_times": {"this_property": ["Our DFT code, r²SCAN single point with Bader charges (5 atoms, 864 k-points): 19 s on 4 vCPUs (Intel Xeon)."]}}